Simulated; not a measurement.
{"material": "amorphous SiO₂/largely crystalline HfO₂ with an oxide layer of 75% Ac and 25% Ce", "family": "dipole layers between amorphous silica and largely crystalline hafnia", "design": {"dopant": "Ac", "codopant": "Ce", "share": 25}, "added_cations_1e14_per_cm2": {"Ac": 5.44, "Ce": 1.81}, "method": "Learned potentials made this structure. NEP89 quenched the two films, and PET-MAD relaxed them, and then, with every mass set to 25 u, melted the middle of the stack at 5000 K, held it at 3200 K for 4.5 ps, cooled it to 1400 K in 9 ps and then to 100 K, and relaxed it. r²SCAN at 500 eV (PAW, Γ point, dipole correction) then relaxed it for up to 12 steps, towards 0.12 eV/Å. Atoms tagged 0 stayed where the potentials put them, and those tagged 2 moved as one body. The undoped stacks' and crystalline oxides' values were calculated beforehand in the DFT code, with the same PAW files. A threshold shift is the vacuum step of a blank, which is the same stack with a layer of HfO₂, less this stack's.", "check_against_measurements": "This method missed its check: for six elements, differences between mean shifts were 0.32 V off, where 0.25 was allowed and predicting no change gives 0.44. That supports a large change's direction, and not its size. The other quantities are unchecked. No measured shift was compared for Ac. No measured shift was compared for Ce.", "limits": "There is no silicon channel, gate metal or fixed charge, and the layer was put at the interface by hand. The potentials have no explicit long-range electrostatics. PET-MAD's energies favour large dipoles more than r²SCAN's do, so it probably exaggerates differences between layers. The slab's free faces can set its gap. The melt's height is fixed by an assumed volume for each oxide, which the added thickness mostly repeats.", "note": "This is one small glass. Its step scatters from glass to glass by 0.6 to 1.2 V, depending on the layer, so only the mean of many is a prediction. A state's shares are as the DFT code divides it among the atoms, and another division would give other shares.", "zero_of_the_shifts": "The blank only adds HfO₂ to HfO₂, which should shift nothing, yet its vacuum step lies 0.26 ± 0.05 V from that of the stack with no layer, for an unknown cause. So the zero of these shifts is unsure by about that much, and those from the blank were mostly more negative than the measured ones.", "threshold_shift_of_all_cells_V": {"mean": -0.518, "standard_error": 0.067, "cells": 126, "mean_from_the_stack_with_no_layer": -0.249}, "r2SCAN": {"vacuum_step_hafnia_less_silica_eV": -0.678, "slab_gap_eV": 1.744, "highest_filled_state_shares": {"O": 0.91, "Si": 0.01, "Hf": 0.01, "Ac": 0.02, "Ce": 0.06}, "lowest_empty_state_shares": {"O": 0.04, "Si": 0.0, "Hf": 0.0, "Ac": 0.0, "Ce": 0.96}, "threshold_shift_V": -1.002, "largest_force_left_eV_per_angstrom": 0.09, "dopants": {"Ac": {"effective_coordination_number": 5.48, "oxygen_bond_angstrom": 2.509, "share_of_its_oxygens_on_Si": 0.34, "share_of_its_oxygens_on_Hf": 0.62}, "Ce": {"effective_coordination_number": 5.12, "oxygen_bond_angstrom": 2.227, "share_of_its_oxygens_on_Si": 0.3, "share_of_its_oxygens_on_Hf": 0.6}}, "Si_O_Si_bridges": 42, "oxygens_on_one_Si": 12, "O_O_bonds": 0}, "structure_from_the_learned_potentials": {"cell_angstrom": [10.5, 10.5, 30.0], "elements": "O O Si O O Si O Si Si O O O Si O O O O O O O O O O Si O O O O O Si Si O Si Si O O O O Si O O O O Si Si O Si Si Si O O Si Si O Si O O O Si O O O Si O Si O O Si O O O Si O O Hf O O O Hf O Hf O O O O O O Hf O O Hf O O O O O Hf O Hf O Hf O Hf O Hf Hf O Hf Hf Hf O Hf O O Hf O O Hf O Hf O Hf O O O O O O O O Hf Hf O Hf O O O O Hf O Hf O O O Ac Ac O O O O Ac Ac O O O O O O Ac O Ce Ce Ac O O", "tags": "101110010000011110111100011001100101111000100010100000101101001000011010121221211211122112111121122211222212222121212122112212211112111222211212111111111111111111111", "positions_angstrom": [[5.115, 10.159, 11.876], [4.267, 9.809, 8.826], [1.841, 2.819, 10.45], [10.13, 3.16, 13.692], [10.388, 4.891, 11.706], [1.011, 0.326, 6.778], [6.202, 9.382, 6.905], [6.717, 10.448, 11.947], [4.406, 6.244, 7.247], [1.91, 1.123, 5.677], [3.037, 5.492, 7.638], [6.726, 3.792, 5.218], [10.164, 8.204, 6.666], [1.153, 6.403, 10.031], [7.189, 0.23, 13.468], [0.532, 2.342, 11.326], [8.437, 3.25, 11.62], [7.624, 4.59, 7.636], [1.894, 6.358, 12.577], [8.189, 6.966, 16.682], [3.611, 3.153, 14.498], [2.702, 1.506, 10.015], [8.337, 10.475, 7.896], [10.288, 6.881, 9.207], [7.386, 8.302, 8.944], [1.496, 3.724, 9.178], [7.625, 9.233, 11.364], [5.408, 3.419, 7.499], [9.9, 5.67, 8.201], [3.635, 9.506, 12.043], [7.701, 8.014, 15.588], [10.489, 1.35, 7.484], [3.357, 1.663, 6.204], [1.368, 5.458, 11.341], [8.288, 2.269, 6.564], [6.159, 4.099, 14.362], [2.381, 4.107, 11.377], [1.83, 4.541, 17.193], [7.708, 7.872, 10.458], [9.252, 4.658, 5.714], [2.946, 2.609, 7.485], [0.332, 9.541, 6.052], [6.464, 7.542, 14.66], [2.288, 4.052, 7.813], [7.985, 3.82, 6.245], [8.599, 2.178, 9.2], [7.603, 2.555, 10.408], [4.647, 9.438, 7.284], [2.845, 10.457, 9.356], [0.233, 6.815, 6.031], [1.908, 10.267, 8.003], [6.268, 4.406, 8.489], [8.918, 1.454, 7.802], [4.84, 5.424, 5.881], [4.615, 4.373, 14.685], [10.433, 8.205, 8.28], [3.988, 7.932, 12.35], [6.528, 3.697, 9.921], [7.622, 9.087, 7.559], [9.237, 7.262, 10.386], [4.16, 0.255, 6.431], [5.475, 5.844, 8.456], [9.978, 3.371, 12.139], [4.175, 7.852, 7.037], [10.364, 5.351, 6.669], [8.543, 8.26, 6.506], [1.026, 4.237, 6.812], [3.284, 6.818, 13.281], [4.336, 5.604, 13.505], [4.233, 2.712, 5.287], [6.881, 1.253, 10.98], [5.255, 3.833, 5.903], [7.264, 9.528, 16.19], [6.697, 0.7, 24.722], [6.972, 2.612, 20.619], [6.7, 4.2, 24.732], [1.446, 0.698, 24.723], [8.064, 0.77, 21.065], [2.741, 9.441, 24.354], [2.854, 7.52, 14.678], [6.866, 5.875, 20.636], [9.467, 2.448, 22.963], [3.214, 9.235, 19.525], [0.369, 4.111, 21.178], [0.686, 7.48, 16.45], [9.139, 7.7, 24.775], [6.745, 5.947, 22.77], [7.0, 0.72, 17.622], [5.518, 0.582, 21.103], [6.742, 9.45, 22.765], [1.392, 5.76, 20.478], [2.858, 0.846, 20.872], [0.539, 9.97, 18.996], [5.616, 4.131, 21.118], [6.746, 2.457, 22.768], [0.739, 7.742, 20.94], [1.307, 0.74, 17.394], [1.494, 5.944, 22.77], [2.744, 2.444, 24.356], [6.698, 7.701, 24.724], [6.977, 9.421, 20.675], [8.001, 4.313, 20.199], [7.993, 9.447, 24.349], [4.214, 9.443, 22.963], [0.08, 0.698, 23.249], [7.994, 2.446, 24.353], [8.24, 2.108, 18.766], [7.994, 5.947, 24.356], [2.743, 5.942, 24.358], [0.079, 7.697, 23.25], [3.887, 7.694, 24.781], [4.324, 0.516, 19.4], [3.892, 4.192, 24.782], [5.083, 0.539, 17.128], [5.328, 7.694, 23.253], [0.326, 0.704, 21.2], [4.216, 5.945, 22.97], [9.473, 0.804, 19.669], [1.446, 7.694, 24.726], [0.083, 4.198, 23.253], [5.49, 7.762, 21.089], [1.654, 9.603, 20.703], [9.138, 0.695, 24.774], [9.465, 9.448, 22.957], [5.761, 9.478, 19.048], [3.886, 0.689, 24.776], [1.496, 2.454, 22.769], [4.37, 5.071, 16.137], [0.396, 2.189, 19.027], [5.708, 5.993, 19.009], [4.571, 7.687, 19.133], [5.333, 4.197, 23.257], [2.725, 4.091, 20.218], [1.658, 2.501, 20.66], [7.97, 1.573, 16.133], [4.219, 2.447, 22.969], [1.492, 9.445, 22.767], [9.142, 4.195, 24.776], [5.328, 0.695, 23.251], [2.904, 1.669, 18.413], [8.653, 0.188, 14.886], [1.449, 4.197, 24.731], [5.754, 2.095, 19.023], [9.466, 5.947, 22.966], [4.228, 3.947, 18.356], [1.716, 1.89, 14.094], [0.686, 2.202, 16.288], [2.9, 6.505, 19.184], [10.166, 10.1, 16.465], [8.93, 8.515, 14.603], [9.598, 7.872, 18.387], [9.967, 3.85, 17.574], [6.797, 6.748, 11.116], [0.106, 5.751, 18.975], [10.41, 0.174, 13.896], [2.659, 9.591, 10.725], [2.925, 10.161, 13.33], [2.316, 10.356, 15.938], [4.642, 9.474, 15.407], [4.196, 7.912, 17.172], [2.524, 6.39, 16.79], [0.776, 8.919, 14.875], [7.11, 5.77, 13.146], [7.982, 7.622, 20.353], [8.213, 9.943, 18.854]]}, "structure_after_r2SCAN": {"cell_angstrom": [10.5, 10.5, 30.0], "elements": "O O Si O O Si O Si Si O O O Si O O O O O O O O O O Si O O O O O Si Si O Si Si O O O O Si O O O O Si Si O Si Si Si O O Si Si O Si O O O Si O O O Si O Si O O Si O O O Si O O Hf O O O Hf O Hf O O O O O O Hf O O Hf O O O O O Hf O Hf O Hf O Hf O Hf Hf O Hf Hf Hf O Hf O O Hf O O Hf O Hf O Hf O O O O O O O O Hf Hf O Hf O O O O Hf O Hf O O O Ac Ac O O O O Ac Ac O O O O O O Ac O Ce Ce Ac O O", "tags": "101110010000011110111100011001100101111000100010100000101101001000011010121221211211122112111121122211222212222121212122112212211112111222211212111111111111111111111", "positions_angstrom": [[5.086, 10.046, 11.785], [4.267, 9.809, 8.826], [1.84, 2.78, 10.428], [10.162, 3.103, 13.652], [10.371, 4.832, 11.635], [1.011, 0.326, 6.778], [6.202, 9.382, 6.905], [6.676, 10.375, 11.925], [4.406, 6.244, 7.247], [1.91, 1.123, 5.677], [3.037, 5.492, 7.638], [6.726, 3.792, 5.218], [10.164, 8.204, 6.666], [1.156, 6.384, 10.004], [7.106, 0.086, 13.47], [0.521, 2.286, 11.271], [8.435, 3.199, 11.614], [7.624, 4.59, 7.636], [1.86, 6.28, 12.553], [8.194, 6.621, 16.609], [3.58, 2.949, 14.191], [2.719, 1.471, 10.009], [8.337, 10.475, 7.896], [10.288, 6.881, 9.207], [7.386, 8.302, 8.944], [1.477, 3.676, 9.15], [7.627, 9.2, 11.34], [5.408, 3.419, 7.499], [9.9, 5.67, 8.201], [3.621, 9.369, 12.003], [7.671, 7.694, 15.557], [10.489, 1.35, 7.484], [3.357, 1.663, 6.204], [1.354, 5.406, 11.298], [8.288, 2.269, 6.564], [6.143, 3.848, 14.2], [2.381, 4.075, 11.32], [1.818, 4.205, 17.116], [7.701, 7.837, 10.452], [9.252, 4.658, 5.714], [2.946, 2.609, 7.485], [0.332, 9.541, 6.052], [6.419, 7.268, 14.632], [2.288, 4.052, 7.813], [7.985, 3.82, 6.245], [8.599, 2.178, 9.2], [7.584, 2.512, 10.412], [4.647, 9.438, 7.284], [2.84, 10.428, 9.365], [0.233, 6.815, 6.031], [1.908, 10.267, 8.003], [6.268, 4.406, 8.489], [8.918, 1.454, 7.802], [4.84, 5.424, 5.881], [4.598, 4.128, 14.512], [10.433, 8.205, 8.28], [3.975, 7.792, 12.294], [6.519, 3.663, 9.907], [7.622, 9.087, 7.559], [9.243, 7.254, 10.381], [4.16, 0.255, 6.431], [5.475, 5.844, 8.456], [9.991, 3.313, 12.107], [4.175, 7.852, 7.037], [10.364, 5.351, 6.669], [8.543, 8.26, 6.506], [1.026, 4.237, 6.812], [3.289, 6.664, 13.232], [4.316, 5.431, 13.413], [4.233, 2.712, 5.287], [6.861, 1.212, 10.991], [5.255, 3.833, 5.903], [7.245, 9.192, 16.196], [6.76, 0.262, 24.687], [7.002, 2.194, 20.592], [6.763, 3.761, 24.697], [1.508, 0.259, 24.688], [8.105, 0.343, 21.072], [2.804, 9.002, 24.318], [2.866, 7.309, 14.653], [6.903, 5.459, 20.598], [9.53, 2.009, 22.928], [3.258, 8.784, 19.54], [0.42, 3.671, 21.138], [0.699, 7.14, 16.341], [9.201, 7.261, 24.74], [6.808, 5.508, 22.735], [6.968, 0.311, 17.637], [5.562, 0.145, 21.08], [6.805, 9.011, 22.73], [1.43, 5.323, 20.428], [2.887, 0.402, 20.881], [0.576, 9.57, 18.963], [5.672, 3.717, 21.09], [6.809, 2.018, 22.733], [0.796, 7.309, 20.911], [1.282, 0.412, 17.392], [1.556, 5.505, 22.735], [2.807, 2.005, 24.321], [6.76, 7.262, 24.689], [7.01, 8.984, 20.643], [8.039, 3.902, 20.141], [8.056, 9.008, 24.314], [4.276, 9.004, 22.928], [0.142, 0.259, 23.214], [8.057, 2.007, 24.318], [8.23, 1.685, 18.776], [8.057, 5.508, 24.32], [2.805, 5.503, 24.323], [0.142, 7.258, 23.214], [3.95, 7.255, 24.745], [4.333, 0.09, 19.408], [3.955, 3.754, 24.747], [5.044, 0.175, 17.152], [5.391, 7.256, 23.218], [0.359, 0.274, 21.168], [4.279, 5.506, 22.935], [9.483, 0.383, 19.661], [1.508, 7.255, 24.69], [0.145, 3.759, 23.218], [5.533, 7.32, 21.05], [1.681, 9.172, 20.67], [9.201, 0.256, 24.739], [9.528, 9.009, 22.922], [5.786, 9.066, 19.016], [3.949, 0.25, 24.741], [1.559, 2.015, 22.734], [4.337, 4.702, 16.018], [0.367, 1.791, 19.004], [5.765, 5.576, 18.954], [4.609, 7.263, 19.07], [5.396, 3.758, 23.222], [2.765, 3.664, 20.188], [1.696, 2.065, 20.592], [7.902, 1.238, 16.16], [4.281, 2.008, 22.934], [1.555, 9.006, 22.731], [9.204, 3.756, 24.741], [5.39, 0.256, 23.215], [2.868, 1.277, 18.484], [8.575, -0.116, 14.873], [1.512, 3.758, 24.696], [5.752, 1.686, 19.036], [9.529, 5.508, 22.931], [4.253, 3.562, 18.318], [1.656, 1.666, 14.07], [0.632, 1.855, 16.289], [2.964, 6.052, 19.122], [10.126, 9.753, 16.463], [8.874, 8.227, 14.543], [9.649, 7.497, 18.34], [9.835, 3.466, 17.596], [6.795, 6.695, 11.063], [0.136, 5.355, 18.953], [10.32, -0.084, 13.896], [2.633, 9.512, 10.69], [2.912, 9.98, 13.303], [2.27, 10.021, 15.928], [4.626, 9.154, 15.35], [4.209, 7.516, 17.134], [2.55, 6.015, 16.718], [0.731, 8.657, 14.873], [7.145, 5.542, 13.051], [8.03, 7.198, 20.334], [8.232, 9.523, 18.854]]}, "run_times": ["melt and quench of 2 cells with the learned potential PET-MAD, 64 runs (165 atoms): 2,107 to 7,137 s each on 4 vCPUs (AMD EPYC, Intel Xeon).", "r²SCAN relaxation, 128 runs (165 atoms): 450 to 18,720 s each on 16 vCPUs (AMD EPYC, Intel Xeon).", "HSE06 single point, 4 runs (165 atoms): 809 to 3,202 s each on 16 vCPUs (AMD EPYC, Intel Xeon)."]}